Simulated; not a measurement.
{"material": "Y(0001) on SiC(110) (zinc blende structure)", "family": "metal films on ceramics with which they would react", "design": {"metal": "Y(0001)", "substrate": "SiC(110)"}, "interface": "Y(0001) on SiC(110) (zinc blende structure)", "metal_structure": "hcp", "model": "A clean film on a clean face, at 0 K. It is strained to a common cell with at least six of its atoms to a layer, and never to a smaller one or a multiple of that, even where the two lattices match, so it usually meets the face at many different sites. The work of adhesion is the work to part them, or twice the metal's surface energy if that is less. The contact angle follows from it by the Young–Dupré equation.", "method": "r²SCAN+rVV10 with PAW at 450 eV, in the DFT code. The learned potential PET-MAD searched for the face's reconstruction and the film's placing, and DFT relaxed the lowest that it found, with the ceramic's lower half held and the film's outer layers rigid. There is no dipole correction. Each material's crystal and surface energy, and an insulator's band edges, were calculated once beforehand, and aren't among this design's timed runs.", "check_against_measurements": {"summary": "This method failed its check. On 45 pairs that would react, changes in the work of adhesion were 1.3 J/m² from those of liquid drops, mostly read at second hand, where 0.45 was allowed and predicting none gives 0.94. Under half of the large changes had the right sign. The drops' works were divided by 0.78, for temperature. A real drop lies on the products of its reaction, while this film lies on the unreacted crystal. The angle was not scored, and the height and any barrier are unchecked.", "properties": {}}, "warnings": ["A barrier below about 1 eV may be no barrier at all, since r²SCAN's Fermi level stops near its own conduction edge, which lies up to 0.8 eV below HSE06's."], "work_of_adhesion_J_per_m2": 2.42, "work_to_part_J_per_m2": 3.73, "work_to_part_before_sides_relax_J_per_m2": 4.43, "work_to_part_by_PET_MAD_J_per_m2": 3.19, "given_back_as_sides_relax_J_per_m2": {"film": 0.08, "ceramic": 0.62}, "contact_angle_degrees": 0, "metal_surface_energy_J_per_m2": 1.21, "ceramic_surface_energy_mean_of_both_faces_J_per_m2": 3.4, "first_layer_above_highest_ceramic_atom_angstrom": 1.97, "first_layer_to_nearest_ceramic_atom": {"Y–C": {"least_angstrom": 2.25, "mean_angstrom": 2.46, "film_atoms": 7, "film_atoms_near_the_least": 6, "near_means_within_angstrom": 0.35}, "Y–Si": {"least_angstrom": 2.81, "mean_angstrom": 2.94, "film_atoms": 7, "film_atoms_near_the_least": 6, "near_means_within_angstrom": 0.35}}, "in_the_top_angstrom_of_a_cell_of_the_bare_face": "1 C and 1 Si", "area_angstrom2": 80.3, "film_principal_strains": [0.0173, -0.0309], "angle_as_laid_between_film_shortest_in_plane_bond_and_face_shortest_repeat_degrees": 31.2, "k_mesh": [4, 2, 1], "electron_barrier_with_HSE06_edges_eV": 0.75, "ceramic_HSE06_gap_on_its_mesh_eV": 2.22, "barrier_range_over_the_middle_atoms_eV": 0.28, "barrier_definition": "The bulk's HSE06 conduction edge, lined up on the electrostatic potential at the slab's middle atoms, less the slab's r²SCAN+rVV10 Fermi level. The range is the span of those atoms' line-ups. That span is between single sites of a thin, relaxed slab, and isn't the mean's error. In 173 test designs the innermost atoms alone moved the mean by at most about 0.25 eV.", "bulk_HSE06_and_r2SCAN_edges_seconds_on_16_CPUs": 9, "structure_relaxed_by_PET_MAD": {"cell_angstrom": [[-6.154, 0.0, 0.0], [-3.077, -13.055, 0.0], [0.0, 0.0, 29.549]], "elements": ["C", "C", "C", "C", "C", "C", "Si", "Si", "Si", "Si", "Si", "Si", "C", "C", "C", "C", "C", "C", "Si", "Si", "Si", "Si", "Si", "Si", "C", "C", "C", "C", "C", "C", "Si", "Si", "Si", "Si", "Si", "Si", "C", "C", "C", "C", "C", "C", "Si", "Si", "Si", "Si", "Si", "Si", "C", "C", "C", "C", "C", "C", "Si", "Si", "Si", "Si", "Si", "Si", "C", "C", "C", "C", "C", "C", "Si", "Si", "Si", "Si", "Si", "Si", "Y", "Y", "Y", "Y", "Y", "Y", "Y", "Y", "Y", "Y", "Y", "Y", "Y", "Y", "Y", "Y", "Y", "Y", "Y", "Y", "Y", "Y", "Y", "Y", "Y", "Y", "Y", "Y"], "positions_angstrom": [[-4.609, -5.4, 5.5], [-4.609, -1.049, 5.5], [-1.532, -5.4, 5.5], [-1.532, -1.049, 5.5], [-4.609, -9.752, 5.5], [-7.686, -9.752, 5.5], [-6.147, -8.902, 5.724], [-6.147, -4.551, 5.724], [-3.07, -8.902, 5.724], [-3.07, -4.551, 5.724], [-3.07, -0.199, 5.724], [-6.147, -0.199, 5.724], [-6.15, -7.581, 7.006], [-6.15, -3.229, 7.006], [-3.073, -7.581, 7.006], [-3.073, -3.229, 7.006], [-6.15, -11.932, 7.006], [-3.073, -11.932, 7.006], [-4.612, -6.517, 6.974], [-4.612, -2.166, 6.974], [-7.689, -6.517, 6.974], [-1.535, -2.166, 6.974], [-4.612, -10.869, 6.974], [-7.689, -10.869, 6.974], [-4.616, -5.44, 8.569], [-4.616, -1.088, 8.569], [-1.539, -5.44, 8.569], [-1.539, -1.088, 8.569], [-4.616, -9.791, 8.569], [-7.693, -9.791, 8.569], [-6.154, -8.703, 8.569], [-6.154, -4.352, 8.569], [-3.077, -8.703, 8.569], [-3.077, -4.352, 8.569], [-3.077, 0.0, 8.569], [0.0, 0.0, 8.569], [-6.154, -7.619, 10.116], [-6.154, -3.266, 10.127], [-3.077, -7.614, 10.097], [-3.077, -3.258, 10.076], [-6.154, -11.967, 10.098], [-3.077, -11.969, 10.124], [-4.619, -6.532, 10.098], [-4.618, -2.177, 10.105], [-1.534, -6.532, 10.098], [-1.535, -2.177, 10.106], [-4.616, -10.878, 10.107], [-7.691, -10.878, 10.109], [-4.619, -5.428, 11.624], [-4.615, -1.08, 11.652], [-1.537, -5.429, 11.625], [-1.537, -1.082, 11.651], [-4.617, -9.774, 11.645], [-7.692, -9.775, 11.65], [-6.155, -8.677, 11.704], [-6.154, -4.341, 11.715], [-3.078, -8.702, 11.656], [-3.077, -4.364, 11.601], [-6.152, -13.054, 11.648], [-9.231, -13.058, 11.703], [-6.156, -7.573, 13.272], [-6.151, -3.301, 13.313], [-3.082, -7.644, 13.148], [-3.077, -3.294, 13.06], [-6.15, -11.948, 13.14], [-3.075, -12.013, 13.258], [-4.578, -6.559, 13.122], [-4.58, -2.248, 13.142], [-7.739, -6.563, 13.122], [-1.572, -2.248, 13.144], [-4.605, -10.942, 13.13], [-7.699, -10.948, 13.134], [-6.182, -5.507, 15.3], [-3.118, -3.924, 15.242], [-6.173, -1.866, 15.524], [-6.161, -9.346, 15.094], [-9.243, -7.499, 15.474], [-6.167, -13.194, 15.132], [-9.247, -11.208, 15.58], [-7.071, -7.489, 18.282], [-4.039, -5.563, 18.317], [-7.1, -3.761, 18.336], [-7.063, -11.19, 18.253], [-4.052, -9.314, 18.386], [-4.008, -1.85, 18.275], [-10.194, -13.053, 18.398], [-6.123, -5.594, 21.207], [-3.046, -3.729, 21.207], [-6.123, -1.864, 21.207], [-6.123, -9.324, 21.207], [-9.2, -7.459, 21.207], [-6.123, -13.054, 21.207], [-9.2, -11.189, 21.207], [-7.148, -7.459, 24.049], [-4.071, -5.594, 24.049], [-7.148, -3.729, 24.049], [-7.148, -11.189, 24.049], [-4.071, -9.324, 24.049], [-4.071, -1.864, 24.049], [-10.225, -13.054, 24.049]]}, "structure_relaxed_by_DFT": {"cell_angstrom": [[-6.154, 0.0, 0.0], [-3.077, -13.055, 0.0], [0.0, 0.0, 29.549]], "elements": ["C", "C", "C", "C", "C", "C", "Si", "Si", "Si", "Si", "Si", "Si", "C", "C", "C", "C", "C", "C", "Si", "Si", "Si", "Si", "Si", "Si", "C", "C", "C", "C", "C", "C", "Si", "Si", "Si", "Si", "Si", "Si", "C", "C", "C", "C", "C", "C", "Si", "Si", "Si", "Si", "Si", "Si", "C", "C", "C", "C", "C", "C", "Si", "Si", "Si", "Si", "Si", "Si", "C", "C", "C", "C", "C", "C", "Si", "Si", "Si", "Si", "Si", "Si", "Y", "Y", "Y", "Y", "Y", "Y", "Y", "Y", "Y", "Y", "Y", "Y", "Y", "Y", "Y", "Y", "Y", "Y", "Y", "Y", "Y", "Y", "Y", "Y", "Y", "Y", "Y", "Y"], "positions_angstrom": [[-4.609, -5.4, 5.5], [-4.609, -1.049, 5.5], [-1.532, -5.4, 5.5], [-1.532, -1.049, 5.5], [-4.609, -9.752, 5.5], [-7.686, -9.752, 5.5], [-6.147, -8.902, 5.724], [-6.147, -4.551, 5.724], [-3.07, -8.902, 5.724], [-3.07, -4.551, 5.724], [-3.07, -0.199, 5.724], [-6.147, -0.199, 5.724], [-6.15, -7.581, 7.006], [-6.15, -3.229, 7.006], [-3.073, -7.581, 7.006], [-3.073, -3.229, 7.006], [-6.15, -11.932, 7.006], [-3.073, -11.932, 7.006], [-4.612, -6.517, 6.974], [-4.612, -2.166, 6.974], [-7.689, -6.517, 6.974], [-1.535, -2.166, 6.974], [-4.612, -10.869, 6.974], [-7.689, -10.869, 6.974], [-4.616, -5.44, 8.569], [-4.616, -1.088, 8.569], [-1.539, -5.44, 8.569], [-1.539, -1.088, 8.569], [-4.616, -9.791, 8.569], [-7.693, -9.791, 8.569], [-6.154, -8.703, 8.569], [-6.154, -4.352, 8.569], [-3.077, -8.703, 8.569], [-3.077, -4.352, 8.569], [-3.077, 0.0, 8.569], [0.0, 0.0, 8.569], [-6.155, -7.614, 10.112], [-6.155, -3.251, 10.121], [-3.078, -7.609, 10.091], [-3.078, -3.249, 10.068], [-6.155, -11.961, 10.099], [-3.077, -11.96, 10.128], [-4.622, -6.526, 10.091], [-4.617, -2.167, 10.103], [-1.534, -6.526, 10.09], [-1.539, -2.167, 10.101], [-4.619, -10.87, 10.106], [-7.69, -10.87, 10.108], [-4.625, -5.421, 11.603], [-4.616, -1.079, 11.656], [-1.536, -5.421, 11.601], [-1.542, -1.079, 11.649], [-4.616, -9.77, 11.647], [-7.692, -9.771, 11.654], [-6.154, -8.664, 11.698], [-6.158, -4.331, 11.696], [-3.078, -8.704, 11.642], [-3.08, -4.371, 11.579], [-6.154, -13.046, 11.65], [-9.233, -13.061, 11.698], [-6.154, -7.535, 13.272], [-6.163, -3.302, 13.312], [-3.078, -7.637, 13.124], [-3.084, -3.319, 13.04], [-6.152, -11.929, 13.15], [-3.079, -12.035, 13.276], [-4.566, -6.536, 13.106], [-4.58, -2.262, 13.146], [-7.745, -6.536, 13.103], [-1.591, -2.255, 13.141], [-4.599, -10.934, 13.136], [-7.711, -10.943, 13.141], [-6.17, -5.494, 15.219], [-3.074, -3.891, 15.212], [-6.197, -1.833, 15.45], [-6.156, -9.32, 15.026], [-9.228, -7.502, 15.396], [-6.159, -13.23, 15.085], [-9.257, -11.199, 15.553], [-7.052, -7.493, 18.251], [-4.01, -5.567, 18.305], [-7.087, -3.761, 18.312], [-7.032, -11.209, 18.226], [-4.029, -9.301, 18.361], [-3.996, -1.863, 18.251], [-10.174, -13.065, 18.365], [-6.113, -5.601, 21.135], [-3.036, -3.736, 21.135], [-6.113, -1.871, 21.135], [-6.113, -9.331, 21.135], [-9.19, -7.466, 21.135], [-6.113, -13.061, 21.135], [-9.19, -11.196, 21.135], [-7.139, -7.466, 23.977], [-4.061, -5.601, 23.977], [-7.139, -3.736, 23.977], [-7.139, -11.196, 23.977], [-4.061, -9.331, 23.977], [-4.061, -1.871, 23.977], [-10.216, -13.061, 23.977]]}, "work_of_adhesion_is_capped": "The calculated work to part is larger than the metal's own work of cohesion, so the work of adhesion is the latter. The work to part is the interface's, and a margin of under about 0.1 J/m² doesn't settle which would break first.", "notes_on_the_results": {"warnings": ["By PET-MAD's energies of known phases, these two would react, by 0.56 eV an atom. This is their contact before any new phase has grown."]}, "run_times": ["search of a film's placings with PET-MAD (100 atoms): 75 s on 16 vCPUs (AMD EPYC).", "r²SCAN+rVV10 relaxation of a slab, 5 runs (28 to 100 atoms): 27 to 206 s each on 16 vCPUs (AMD EPYC, Intel Xeon).", "r²SCAN+rVV10 levels of a slab (100 atoms): 62 s on 16 vCPUs (Intel Xeon)."]}